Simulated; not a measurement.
{"formula": "NiCu2Zn9", "space_group": "P-1", "property": "Bader charges", "method": {"name": "r²SCAN, with Bader's analysis of the density", "program": "our DFT code", "known_error": "In our tests on over 100 crystals, our DFT code's and VASP's mean charges of an element differed by 0.01 e in the median, and by about 0.3 e at most, in perchlorates, where our DFT code's match a calculation with all the electrons."}, "notes": ["A Bader charge is not an oxidation state: in a salt it's usually smaller, and in an alloy it also counts how the atoms share the space.", "Our own script averages the atoms' charges, and gives any maximum of the density on a bond between two like atoms of a non-metal or metalloid to those atoms.", "Electrons between the atoms, as in an electride, count as an atom's unless the density has a maximum there."], "caution": "The crystal's structure or ground state is in some doubt; see the notes after the results.", "values": {"mean_charges_e": {"Ni": -0.33, "Cu": -0.18, "Zn": 0.08}, "mean_basin_volumes_Å3": {"Ni": 13.2, "Cu": 13.0, "Zn": 12.9}}, "structure": {"cell": {"a": 4.593, "b": 4.577, "c": 7.806, "alpha": 73.77, "beta": 94.83, "gamma": 99.27}, "sites": [["Ni", "1a", 0, 0, 0], ["Cu", "2i", 0.2518, 0.9161, 0.5838], ["Zn", "1h", 0.5, 0.5, 0.5], ["Zn", "2i", -0.0011, 0.6735, 0.3322], ["Zn", "2i", 0.2454, 0.2381, 0.2532], ["Zn", "2i", 0.2415, 0.5823, 0.9171], ["Zn", "2i", 0.4952, 0.1598, 0.8369]], "relaxed_in": "r²SCAN", "starting_structure": "a calculated one from the Alexandria database"}, "ground_state": {"method": "r²SCAN", "program": "our DFT code", "energy_above_hull_meV_per_atom": 62, "magnetic_order": "none"}, "notes_on_the_results": {"notes": ["The remaining notes are on the crystal's structure and ground state.", "The crystal's relaxation moved far from the starting structure."]}, "run_times": {"this_property": ["Our DFT code, r²SCAN single point with Bader charges (12 atoms, 616 k-points): 32 s on 16 vCPUs (AMD EPYC)."]}}